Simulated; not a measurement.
{"formula": "CaPdP2O7", "space_group": "Imma", "property": "spin–orbit splittings at the band edges", "method": {"name": "r²SCAN with spin–orbit coupling", "program": "dft", "known_error": "In our tests on 11 semiconductors with no atom heavier than tellurium, r²SCAN's split-off energies were typically 5% under the measured ones (in Carrier and Wei, arXiv:cond-mat/0403409), while its gaps are usually too narrow, and its spin splittings have had only one test against measurement (Sakano et al., arXiv:1205.3005)."}, "notes": ["The bands, and so the gap, were made self-consistent with spin–orbit coupling, with no atom moved.", "The crystal has an inversion, which with time reversal keeps every level twofold, so no band's spins are split.", "Coordinates of k are in the reciprocal axes of the conventional cell."], "caution": "The crystal's structure or ground state is in some doubt; see the notes after the results.", "structure": {"cell": {"a": 5.873, "b": 12.964, "c": 7.26}, "sites": [["Ca", "4a", 0, 0, 0], ["Pd", "4c", 0.25, 0.25, 0.25], ["P", "8h", 0, 0.1398, 0.5616], ["O", "4e", 0, 0.25, 0.6632], ["O", "8h", 0, 0.0574, 0.703], ["O", "16j", 0.2192, 0.1374, 0.4434]], "relaxed_in": "r²SCAN", "starting_structure": "a calculated one from the Materials Project"}, "values": {"r²SCAN_gap_without_the_coupling_eV": 0.76, "r²SCAN_gap_with_the_coupling_eV": 0.76, "valence_top_at": "zone-boundary point k = (0, 1, 0)", "conduction_bottom_at": "zone-boundary point k = (0, 0.5, 0.5)", "valence_spin_splitting_meV": 0, "valence_spin_splitting_coefficient_α_eV_Å": 0, "conduction_spin_splitting_meV": 0, "conduction_spin_splitting_coefficient_α_eV_Å": 0}, "ground_state": {"method": "r²SCAN", "program": "dft", "energy_above_hull_meV_per_atom": 0, "magnetic_order": "none"}, "notes_on_the_results": {"notes": ["Without the coupling, neither edge is a threefold level that lies clear of the other bands, so no split-off energy is given.", "The remaining notes are on the crystal's structure and ground state.", "The crystal's relaxation began in space group Pnma with 44 atoms in the primitive cell, and ended within 0.03 Å of the higher symmetry of space group Imma.", "In our tests on compounds of Rh, Ir, Pd, Pt or Au with oxygen or a halogen, so narrow a gap in r²SCAN was typically 45 to 65% narrower than HSE06's, which may itself be too wide."]}, "run_times": {"this_property": ["r²SCAN+SOC single point with band energies (22 atoms, 72 k-points, with a search for the band edges over many further k-points): 13 s on 16 vCPUs (AMD EPYC)."]}}